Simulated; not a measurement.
{"formula": "Y2Te3", "space_group": "R-3m", "property": "point defect", "of": {"defect": "I on Te's site", "site": ["Te", "6c", 0, 0, 0.2196]}, "method": {"name": "r²SCAN+rVV10 supercell at one k-point, searched from several starting structures in PBEsol, corrected for its size, and set against HSE06's band edges", "program": "VASP 6.6.1, with our DFT code for the band edges and the permittivity, and pydefect 0.10.1 for the correction"}, "notes": ["Charges from +1 to −1 were calculated, in a supercell of 50 atoms whose images lie 11.5 Å apart. There, at one mean-value k-point, away from Γ, VASP relaxed eleven defect structures with PBEsol, and then, with r²SCAN+rVV10, the best at each charge that the defect held. A relaxation stops, often at its first step in the second functional, once it is predicted to gain under 4 meV more in the first or 8 meV in the second, and that gain is counted. One that runs out of steps may have up to 50 meV left. The size correction (after Kumagai and Oba) uses a static permittivity of 7.7 to 17.2 by axis. Of two sites it is on the one that is lowest at a charge of +1, by 0.96 eV in PBEsol. Its other charges were started only there, and on another site its levels may differ.", "Only the nearest neighbours are listed, so longer bonds may be left out.", "The remaining notes are on the crystal's structure and ground state.", "The gap in r²SCAN+rVV10 is typically 20 to 30% too narrow, by our tests.", "With spin–orbit coupling a gap in r²SCAN+rVV10 is usually too narrow, so it needn't be nearer the real one than the gap without."], "caution": "Some of these results are doubtful; see the notes after them.", "structure": {"cell": {"a": 4.365, "c": 31.413}, "sites": [["Y", "6c", 0, 0, 0.3969], ["Te", "3a", 0, 0, 0], ["Te", "6c", 0, 0, 0.2196]], "relaxed_in": "r²SCAN+rVV10", "starting_structure": "a calculated one from the Alexandria database"}, "values": {"host_band_gap_eV": 1.51, "stable_charges": [1, 0], "further_charges_may_be_stable": true, "transition_levels": [{"charges": "+1/0", "above_valence_band_eV": 1.48, "below_conduction_band_eV": 0.04, "kind": "shallow donor"}], "formation_energy_with_fermi_level_at_valence_band_top_eV": {"+1": -0.5, "0": 0.98}, "formation_energy_with_fermi_level_in_mid_gap_eV": 0.26, "growth_for_these_energies": {"favours_the_defect": "most", "chemical_potentials_from_elements_at_0_K_eV": {"I": -1.24, "Te": -0.62}, "in_equilibrium_with": ["solid Y₃Te₄ (structure by analogy)", "solid YTeI from Alexandria"]}}, "ground_state": {"method": "r²SCAN+rVV10", "program": "our DFT code", "energy_above_hull_meV_per_atom": 74, "magnetic_order": "none"}, "notes_on_the_results": {"notes": ["Aligned by the mean electrostatic potential, HSE06's valence-band top lies 0.20 eV below r²SCAN+rVV10's, and its conduction-band bottom 0.10 eV above r²SCAN+rVV10's, whose gap is 1.22 eV with the supercell's settings. These values leave out spin–orbit coupling, which narrows the ground state's gap by 0.21 eV. Unless it is said below, a deep level stays put while those edges move, so its depth changes by that edge's shift.", "The level (+1/0) is shallow: no deeper state of its electron was found by a search that began in PBEsol, and a hydrogen-like model with a calculated band mass of 0.46 free-electron masses binds it by roughly 0.036 eV.", "At a charge of +1, it has 3 Y at 3.11 Å, where Te had 3 Y at 2.97 Å.", "At a charge of −1 the extra electrons spread widely from each of the search's usual starting structures that settled in PBEsol, whose conduction band lies too low. So four distorted starting structures were relaxed again at a k-point where that band lies 0.17 eV higher. None gave a settled structure with those electrons localised in the gap. A DX centre isn't ruled out.", "I₂ is taken as no richer than at 1000 K and 1 bar, and all else is at 0 K. With the Fermi level less than 0.50 eV above the valence-band top its energy is below zero, so it would form until it had pushed the Fermi level back.", "The remaining notes are on the crystal's structure and ground state.", "The crystal lies 74 meV per atom above another structure of this formula, one from the Materials Project in space group Fddd."], "on_the_method": {"known_error": "Twenty donors' levels were 0.15 eV from measured ones on average, but the seven deeper than 0.1 eV were 0.4 off and the worst 1.4; formation energies were 0.5 eV off for Schottky and Frenkel pairs, nearly all in halides, and a like calculation of neutral oxygen vacancies was 0.8 eV off."}}, "run_times": {"this_property": ["Our DFT code, r²SCAN single point, 2 runs (5 atoms): 5 s (64 k-points) and 9 s (338 k-points) on 4 vCPUs (Intel Xeon).", "Our DFT code, r²SCAN single point with band energies, 4 runs (5 atoms): from 7 s (64 k-points, bands at 19 k-points) to 9 s (64 k-points, bands at 49 k-points) on 4 vCPUs (Intel Xeon), summing to 31 s.", "Our DFT code, HSE06 single point with band energies (5 atoms, 100 k-points, bands at 4 k-points): 80 s on 16 vCPUs (Intel Xeon).", "Our DFT code, r²SCAN DFPT Γ-point phonons, permittivity and Born charges with their ground state (5 atoms, 100 k-points, 500-point k-mesh for the density and further k-points of its own for the field's response): 71 s on 16 vCPUs (Intel Xeon).", "pydefect, finite-size charge corrections, 10 runs: 2 to 3 s each on 4 vCPUs (AMD EPYC), summing to 22 s.", "Its runs, timed or not, include those on the perfect crystal, and any on an element, but not those behind its hull of competing phases."]}}